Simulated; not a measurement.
{"formula": "BaPdTlPb", "space_group": "Cmc2_1", "property": "electric field gradients and quadrupole couplings", "method": {"name": "r²SCAN", "program": "our DFT code", "known_error": "In our tests on 74 crystals, 83 quadrupole couplings of various elements lay typically 10% from the measured ones, and within 25% four times in five, though small ones can be far off."}, "notes": ["The gradients are for atoms at rest. Vzz is the tensor's principal value of largest size. A coupling is the size of eQVzz/h, for the isotope's tabulated quadrupole moment Q (Stone, IAEA, INDC(NDS)-0833, 2021).", "Spin–orbit coupling is left out, which can move the gradients at and beside Tl and Pb. In our tests it moved some heavy elements' by next to nothing, and Bi's in Bi₂Se₃ by over half.", "The gradient at Pd is what is left of large parts that cancel. In our repeats of gradients over 0.3 × 10²¹ V/m² that passed our other checks, our DFT code's and VASP's sizes differed by over a quarter at 3 of 36 sites of Pd and 12 of 55 of Pt.", "We haven't compared a gradient at Tl and Pb with measurement, so the known error doesn't cover it."], "caution": "Some of these results are doubtful; see the notes after them.", "structure": {"cell": {"a": 4.591, "b": 12.202, "c": 8.201}, "sites": [["Ba", "4a", 0, 0.0549, 0], ["Pd", "4a", 0, 0.2194, 0.4956], ["Tl", "4a", 0, 0.3466, 0.1954], ["Pb", "4a", 0, 0.3377, 0.8004]], "relaxed_in": "r²SCAN", "starting_structure": "a calculated one from the Open Quantum Materials Database"}, "values": {"sites": {"Ba": {"Vzz_1e21_V_per_m2": -7.55, "asymmetry": 0.98, "isotope": "137Ba", "quadrupole_coupling_size_MHz": 43.1, "highest_NQR_line_MHz": 24.7}, "Pd": {"Vzz_1e21_V_per_m2": 5.73, "asymmetry": 0.29, "isotope": "105Pd", "quadrupole_coupling_size_MHz": 91.4, "highest_NQR_line_MHz": 27.0}, "Tl": {"Vzz_1e21_V_per_m2": 12.7, "asymmetry": 0.05}, "Pb": {"Vzz_1e21_V_per_m2": 17.6, "asymmetry": 0.0}}}, "ground_state": {"method": "r²SCAN", "program": "our DFT code", "energy_above_hull_meV_per_atom": 0, "magnetic_order": "none"}, "notes_on_the_results": {"notes": ["At Pd, Tl and Pb, a coarser mesh of k-points may change the gradient by up to a quarter, or by 0.04 × 10²¹ V/m² where it is small.", "Where the asymmetry is near 1, Vzz's sign and axis say little."]}, "run_times": {"this_property": ["Our DFT code, r²SCAN single point with electric field gradients, 2 runs (8 atoms): 23 s (1,800 k-points) and 31 s (864 k-points) on 16 vCPUs."]}}